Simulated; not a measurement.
{"material": "amorphous Zr₀.₆Al₀.₄O₁.₈ on InSb", "family": "amorphous insulators on silicon, germanium and other cubic channels", "design": {"channel": "InSb", "host": "Zr", "guest": "Al", "share": 0.4, "nitrogen": 0}, "what": "one periodic stack of amorphous Zr₀.₆Al₀.₄O₁.₈ and InSb(001), with two interfaces", "formula": "Al26In48Zr39O129Sb40", "method": "A stack is periodic, with two abrupt interfaces on InSb(001), and has no native oxide, interlayer, hydrogen or fixed charge. Both of the channel's faces end in In. The insulator has just enough extra anions to take the electrons of the faces' cut bonds. The insulator was melted and quenched between the faces by the learned potential PET-MAD, with every mass set to 25 u, under restraints that keep the channel whole, its back bonds free of anions, the anions apart and the film unpolarised. Then r²SCAN relaxed it for up to about eight steps at one k-point, with the channel's inner planes held, and lined up the two sides by the potentials at their atoms. The insulator's edges are medians over 6 cells of the glass alone, which PET-MAD quenched and r²SCAN relaxed. They are from PBE0 with 1/ε∞ of exact exchange, in one snapshot of PET-MAD's zero-point and 300 K vibrations. The channel's edges are HSE06's at r²SCAN's lattice, with the valence edge raised as spin–orbit coupling raises r²SCAN's. The code is our DFT code, but for the channel's lattice and spin–orbit shift and the glass's ε∞, which are VASP's.", "check_against_measurements": {"summary": "This method failed its check, against internal photoemission from one group on 12 channels and photoemission from seven groups on silicon. Between channels, a change in the insulator's conduction edge over the channel's valence edge was 0.68 eV off (root mean square), where 0.5 was allowed and predicting no change gives 0.70. A change of insulator was 0.69 eV off for electrons, against 0.64, and 0.87 for holes, against 0.92. Without silica, both were about twice as far off as predicting no change. Against internal photoemission, the conduction edges of insulators other than silica lay 0.5 eV too low on silicon, on average, and 0.5 eV too high on germanium. Barriers for holes were 0.7 eV too high on average, and Al₂O₃'s and HfO₂'s on silicon 0.9 to 2.3 eV too high. Nine of the alloy channels weren't compared, SiGe among them. The channel's gap, which the barrier for electrons subtracts, is unchecked, as are the density, the permittivity and the bonds.", "properties": {}}, "caveats": ["The potential feels no long-range field, and it sets where the ions near the interface end up, and so the interface's dipole. Melting eight pairs again in r²SCAN moved their mean barriers by up to 0.7 eV, and the standard errors leave that out.", "A stack has a gap if r²SCAN gives it over 0.3 eV at its one k-point. The others are averaged in, and the mean is unsound if they are the majority.", "By our own rule, a cell is partly crystallised if its cations' strongest Bragg peak is over half a perfect crystal's. Glassy ones have 0.15 to 0.4 of it, and some lie between.", "The hybrid's gaps of these glasses can miss those of real films by about 2 eV either way. Silica's is 9.9 eV against a measured 8.9 (Afanas'ev and Stesmans, 2000)."], "caution": "Some of these results are doubtful; see the notes after them.", "this_stack": {"electron_barrier_ev": 2.973, "hole_barrier_ev": 3.093, "r2scan_gap_at_one_k_point_ev": 0.914}, "mean_of_all_stacks": {"electron_barrier_ev": 2.951, "hole_barrier_ev": 3.113, "percent_with_a_gap": 100.0}, "partly_crystallised": false, "strongest_bragg_peak_of_the_cations": 0.162, "mean_atom_of_the_channel_faces": {"bonds_to_insulator_anions": 2.312, "bonds_to_insulator_cations": 0.25, "bonds_along_the_face": 0.0, "share_with_under_four_bonds": 0.0}, "largest_force_left_ev_angstrom": 0.051, "quench_ps": 13.8, "structure_from_learned_potential": {"lattice_angstrom": [[13.113, 0.0, 0.0], [0.0, 13.113, 0.0], [0.0, 0.0, 33.26]], "sites_fractional": [["In", 0.9989, 0.9843, 0.478], ["In", 0.2013, 0.1743, 0.4975], ["In", 0.0105, 0.5142, 0.501], ["In", 0.275, 0.8181, 0.4878], ["In", 0.522, 0.0119, 0.4902], ["In", 0.7324, 0.2357, 0.4858], ["In", 0.5013, 0.5589, 0.4976], ["In", 0.7917, 0.7669, 0.4855], ["Sb", 0.1226, 0.3621, 0.4531], ["Sb", 0.3731, 0.1272, 0.4463], ["Sb", 0.1273, 0.8696, 0.4309], ["Sb", 0.3582, 0.6418, 0.4466], ["Sb", 0.6028, 0.3803, 0.4478], ["Sb", 0.8763, 0.1299, 0.4394], ["Sb", 0.6318, 0.8692, 0.444], ["Sb", 0.879, 0.6088, 0.4409], ["In", 0.0041, 0.2574, 0.3941], ["In", 0.2577, 0.007, 0.3921], ["In", 0.9905, 0.7372, 0.3911], ["In", 0.2421, 0.4905, 0.3978], ["In", 0.4991, 0.2529, 0.3948], ["In", 0.7497, 0.9994, 0.3942], ["In", 0.4992, 0.7489, 0.3949], ["In", 0.738, 0.4894, 0.396], ["Sb", 0.125, 0.125, 0.345], ["Sb", 0.375, 0.375, 0.345], ["Sb", 0.125, 0.625, 0.345], ["Sb", 0.375, 0.875, 0.345], ["Sb", 0.625, 0.125, 0.345], ["Sb", 0.875, 0.375, 0.345], ["Sb", 0.625, 0.625, 0.345], ["Sb", 0.875, 0.875, 0.345], ["In", 0.0, 0.0, 0.2957], ["In", 0.25, 0.25, 0.2957], ["In", 0.0, 0.5, 0.2957], ["In", 0.25, 0.75, 0.2957], ["In", 0.5, 0.0, 0.2957], ["In", 0.75, 0.25, 0.2957], ["In", 0.5, 0.5, 0.2957], ["In", 0.75, 0.75, 0.2957], ["Sb", 0.125, 0.375, 0.2464], ["Sb", 0.375, 0.125, 0.2464], ["Sb", 0.125, 0.875, 0.2464], ["Sb", 0.375, 0.625, 0.2464], ["Sb", 0.625, 0.375, 0.2464], ["Sb", 0.875, 0.125, 0.2464], ["Sb", 0.625, 0.875, 0.2464], ["Sb", 0.875, 0.625, 0.2464], ["In", 0.0, 0.25, 0.1971], ["In", 0.25, 0.0, 0.1971], ["In", 0.0, 0.75, 0.1971], ["In", 0.25, 0.5, 0.1971], ["In", 0.5, 0.25, 0.1971], ["In", 0.75, 0.0, 0.1971], ["In", 0.5, 0.75, 0.1971], ["In", 0.75, 0.5, 0.1971], ["Sb", 0.125, 0.125, 0.1478], ["Sb", 0.375, 0.375, 0.1478], ["Sb", 0.125, 0.625, 0.1478], ["Sb", 0.375, 0.875, 0.1478], ["Sb", 0.625, 0.125, 0.1478], ["Sb", 0.875, 0.375, 0.1478], ["Sb", 0.625, 0.625, 0.1478], ["Sb", 0.875, 0.875, 0.1478], ["In", 0.9927, 0.0087, 0.0974], ["In", 0.2493, 0.2469, 0.0988], ["In", 0.9915, 0.5057, 0.0973], ["In", 0.2535, 0.7474, 0.0994], ["In", 0.5056, 0.9985, 0.0969], ["In", 0.7411, 0.2595, 0.0977], ["In", 0.4926, 0.5133, 0.0958], ["In", 0.7538, 0.7444, 0.0982], ["Sb", 0.1052, 0.3609, 0.0521], ["Sb", 0.3966, 0.1486, 0.0501], ["Sb", 0.1394, 0.8891, 0.0548], ["Sb", 0.3651, 0.632, 0.0429], ["Sb", 0.6398, 0.4087, 0.0483], ["Sb", 0.8616, 0.1341, 0.0462], ["Sb", 0.6205, 0.8591, 0.0476], ["Sb", 0.8904, 0.646, 0.0454], ["In", 0.9469, 0.2939, 0.9964], ["In", 0.2965, 0.9937, 0.0097], ["In", 0.0892, 0.7274, 0.0039], ["In", 0.2379, 0.4755, 0.0058], ["In", 0.4929, 0.3098, 0.0021], ["In", 0.7446, 0.9884, 0.0024], ["In", 0.463, 0.7845, 0.9906], ["In", 0.7422, 0.5616, 0.9913], ["Zr", 0.0452, 0.7603, 0.7364], ["O", 0.4829, 0.2033, 0.8552], ["O", 0.6169, 0.738, 0.5938], ["O", 0.2274, 0.2239, 0.5535], ["O", 0.996, 0.506, 0.8115], ["O", 0.8559, 0.811, 0.8964], ["O", 0.6151, 0.0821, 0.8869], ["O", 0.7834, 0.4974, 0.6844], ["O", 0.4776, 0.3692, 0.7631], ["O", 0.2363, 0.73, 0.9786], ["O", 0.0553, 0.6846, 0.5976], ["O", 0.8718, 0.0815, 0.7825], ["O", 0.6979, 0.3678, 0.9004], ["O", 0.0262, 0.0914, 0.7211], ["O", 0.4952, 0.008, 0.8141], ["O", 0.0374, 0.2886, 0.7866], ["O", 0.204, 0.6418, 0.6469], ["O", 0.1066, 0.5657, 0.9924], ["Zr", 0.3235, 0.1234, 0.698], ["Al", 0.8933, 0.6921, 0.9161], ["O", 0.0337, 0.9178, 0.9121], ["Zr", 0.3357, 0.7123, 0.791], ["O", 0.2015, 0.6307, 0.8081], ["Al", 0.1094, 0.1241, 0.8551], ["Al", 0.9468, 0.1355, 0.5928], ["O", 0.7454, 0.916, 0.5738], ["O", 0.5595, 0.3704, 0.8358], ["O", 0.4519, 0.6704, 0.6424], ["O", 0.856, 0.0728, 0.5624], ["O", 0.9978, 0.2551, 0.577], ["O", 0.5128, 0.9382, 0.743], ["O", 0.8392, 0.7489, 0.6177], ["O", 0.5265, 0.0023, 0.558], ["Al", 0.2484, 0.8644, 0.7258], ["O", 0.1774, 0.8213, 0.5382], ["O", 0.8183, 0.3525, 0.6148], ["Zr", 0.1323, 0.9566, 0.5729], ["Al", 0.4807, 0.7151, 0.5942], ["O", 0.128, 0.8961, 0.7501], ["O", 0.6729, 0.3277, 0.6634], ["Zr", 0.69, 0.4008, 0.8041], ["Al", 0.1151, 0.7449, 0.64], ["Zr", 0.9465, 0.3978, 0.584], ["O", 0.7035, 0.9821, 0.7349], ["Zr", 0.6639, 0.5955, 0.5662], ["O", 0.6537, 0.5682, 0.5095], ["O", 0.808, 0.5891, 0.9279], ["Zr", 0.1739, 0.5322, 0.7552], ["O", 0.8561, 0.6888, 0.7289], ["O", 0.3364, 0.2456, 0.813], ["Al", 0.0597, 0.5797, 0.9438], ["O", 0.8308, 0.9851, 0.9499], ["Zr", 0.9577, 0.1942, 0.6905], ["Zr", 0.1048, 0.3632, 0.9049], ["Zr", 0.5723, 0.9941, 0.692], ["O", 0.4116, 0.2692, 0.6893], ["O", 0.3681, 0.7615, 0.8429], ["O", 0.6937, 0.0544, 0.8133], ["Zr", 0.3192, 0.9163, 0.6425], ["Zr", 0.8976, 0.5955, 0.7777], ["O", 0.2138, 0.3842, 0.6195], ["Zr", 0.1623, 0.5256, 0.6029], ["Al", 0.8301, 0.0054, 0.8239], ["O", 0.6586, 0.7792, 0.7605], ["O", 0.3658, 0.3341, 0.8958], ["O", 0.4302, 0.9406, 0.9786], ["O", 0.5866, 0.8136, 0.8341], ["O", 0.7949, 0.2719, 0.8042], ["O", 0.8401, 0.4511, 0.7665], ["Zr", 0.6195, 0.9136, 0.7921], ["O", 0.0144, 0.6661, 0.5238], ["Al", 0.8025, 0.3983, 0.7196], ["O", 0.2177, 0.61, 0.5592], ["O", 0.9922, 0.4774, 0.922], ["O", 0.2684, 0.8105, 0.9067], ["O", 0.7956, 0.6772, 0.8121], ["O", 0.3337, 0.8664, 0.7689], ["Zr", 0.0223, 0.005, 0.7708], ["O", 0.2097, 0.7231, 0.7327], ["O", 0.1699, 0.2449, 0.8684], ["O", 0.4316, 0.028, 0.6663], ["O", 0.3397, 0.487, 0.673], ["O", 0.6097, 0.1533, 0.6993], ["Zr", 0.7045, 0.8406, 0.6262], ["O", 0.5909, 0.265, 0.9509], ["O", 0.011, 0.258, 0.9411], ["Al", 0.5743, 0.1061, 0.8357], ["O", 0.8088, 0.1856, 0.7105], ["O", 0.9904, 0.1204, 0.8763], ["O", 0.0795, 0.4558, 0.5582], ["O", 0.0267, 0.7546, 0.678], ["O", 0.2493, 0.9821, 0.692], ["Al", 0.4739, 0.2794, 0.8054], ["O", 0.3517, 0.5832, 0.9253], ["O", 0.4667, 0.7549, 0.9264], ["Al", 0.1247, 0.7029, 0.5505], ["Al", 0.9021, 0.9367, 0.9097], ["O", 0.5492, 0.4676, 0.7007], ["Zr", 0.7219, 0.1782, 0.657], ["Zr", 0.536, 0.3257, 0.8947], ["O", 0.9373, 0.879, 0.7461], ["O", 0.6679, 0.6735, 0.668], ["O", 0.1173, 0.0398, 0.5169], ["O", 0.6079, 0.6152, 0.9672], ["Al", 0.7351, 0.4462, 0.6382], ["Zr", 0.9294, 0.3593, 0.8124], ["Zr", 0.8951, 0.7912, 0.8344], ["Zr", 0.3267, 0.1946, 0.8752], ["Zr", 0.1943, 0.2569, 0.7826], ["O", 0.1472, 0.6298, 0.9075], ["O", 0.7844, 0.6981, 0.5426], ["O", 0.3993, 0.1446, 0.9254], ["O", 0.8911, 0.5082, 0.5474], ["Al", 0.0338, 0.4027, 0.6771], ["O", 0.2167, 0.0557, 0.8751], ["O", 0.7958, 0.5661, 0.613], ["O", 0.2064, 0.4068, 0.7818], ["Zr", 0.091, 0.5943, 0.8492], ["O", 0.9311, 0.3271, 0.8746], ["Zr", 0.7346, 0.1609, 0.7657], ["Zr", 0.6722, 0.0587, 0.5696], ["O", 0.296, 0.9896, 0.585], ["O", 0.1744, 0.8603, 0.6238], ["Zr", 0.4901, 0.5289, 0.7506], ["O", 0.9597, 0.9343, 0.8258], ["Al", 0.7329, 0.0585, 0.9158], ["O", 0.8806, 0.1465, 0.6398], ["Al", 0.3974, 0.8222, 0.8879], ["Al", 0.8719, 0.9392, 0.555], ["Al", 0.7231, 0.2877, 0.9423], ["O", 0.4994, 0.616, 0.5585], ["O", 0.4741, 0.667, 0.7169], ["O", 0.4753, 0.6432, 0.795], ["O", 0.0748, 0.0878, 0.6019], ["O", 0.6718, 0.0238, 0.6374], ["O", 0.435, 0.947, 0.8911], ["O", 0.6545, 0.4428, 0.5915], ["O", 0.3748, 0.4017, 0.9815], ["O", 0.2025, 0.0089, 0.9624], ["O", 0.6431, 0.0364, 0.9578], ["O", 0.4147, 0.8321, 0.5941], ["O", 0.3272, 0.8057, 0.6831], ["O", 0.1468, 0.4411, 0.7015], ["O", 0.2293, 0.2436, 0.7249], ["O", 0.4939, 0.4557, 0.9189], ["O", 0.0113, 0.4765, 0.6327], ["Zr", 0.2727, 0.3525, 0.6767], ["Al", 0.2583, 0.6846, 0.9301], ["Al", 0.4062, 0.937, 0.5613], ["O", 0.2561, 0.1975, 0.6476], ["Al", 0.7187, 0.3249, 0.5782], ["O", 0.0344, 0.5958, 0.7408], ["O", 0.9557, 0.6586, 0.8707], ["Al", 0.3508, 0.4424, 0.9303], ["O", 0.0607, 0.2779, 0.6576], ["Zr", 0.4964, 0.0318, 0.9314], ["Zr", 0.5511, 0.3208, 0.7083], ["O", 0.7974, 0.1842, 0.9229], ["O", 0.7826, 0.8835, 0.805], ["O", 0.3906, 0.9085, 0.5101], ["O", 0.8188, 0.3694, 0.9627], ["O", 0.8764, 0.8981, 0.5044], ["O", 0.9963, 0.7182, 0.7986], ["O", 0.3268, 0.569, 0.7463], ["O", 0.6941, 0.3336, 0.7435], ["Zr", 0.7891, 0.8466, 0.7374], ["Zr", 0.8124, 0.6608, 0.6695], ["O", 0.656, 0.1068, 0.5124], ["O", 0.8168, 0.0082, 0.8769], ["O", 0.5732, 0.8503, 0.6653], ["O", 0.6759, 0.2022, 0.5951], ["O", 0.926, 0.3532, 0.7038], ["O", 0.3566, 0.0867, 0.7533], ["O", 0.6055, 0.6151, 0.8692], ["O", 0.9844, 0.6904, 0.954], ["Al", 0.4109, 0.9796, 0.7741], ["Al", 0.9258, 0.2089, 0.904], ["Zr", 0.8357, 0.4524, 0.901], ["Zr", 0.158, 0.2315, 0.6039], ["Zr", 0.1797, 0.9407, 0.9137], ["Al", 0.5444, 0.7186, 0.6776], ["O", 0.7991, 0.4623, 0.842], ["O", 0.7851, 0.3131, 0.5345], ["O", 0.6334, 0.531, 0.7801], ["O", 0.1205, 0.1062, 0.8025], ["O", 0.7841, 0.8332, 0.6784], ["Zr", 0.525, 0.6092, 0.9185], ["O", 0.1346, 0.4553, 0.861], ["Zr", 0.3321, 0.639, 0.6853], ["O", 0.2106, 0.4223, 0.9404], ["Zr", 0.9025, 0.6532, 0.5746], ["Zr", 0.6263, 0.6775, 0.8144], ["O", 0.9911, 0.9036, 0.573], ["O", 0.5834, 0.1985, 0.7905]]}, "structure_after_r2scan": {"lattice_angstrom": [[13.113, 0.0, 0.0], [0.0, 13.113, 0.0], [0.0, 0.0, 33.26]], "sites_fractional": [["In", 0.0018, 0.9809, 0.4799], ["In", 0.2033, 0.1652, 0.499], ["In", 0.0165, 0.5111, 0.4983], ["In", 0.2795, 0.8143, 0.4896], ["In", 0.5224, 0.0124, 0.4938], ["In", 0.7423, 0.2325, 0.4911], ["In", 0.51, 0.5447, 0.4972], ["In", 0.7914, 0.766, 0.4848], ["Sb", 0.1275, 0.3572, 0.4534], ["Sb", 0.3756, 0.124, 0.4477], ["Sb", 0.1307, 0.867, 0.4327], ["Sb", 0.3656, 0.6389, 0.4484], ["Sb", 0.6094, 0.3726, 0.4501], ["Sb", 0.8804, 0.1287, 0.4415], ["Sb", 0.6312, 0.872, 0.4457], ["Sb", 0.8808, 0.609, 0.4404], ["In", 0.0053, 0.2581, 0.3943], ["In", 0.2576, 0.0061, 0.3926], ["In", 0.9919, 0.7386, 0.3911], ["In", 0.2445, 0.4918, 0.3983], ["In", 0.4988, 0.2522, 0.3953], ["In", 0.7506, 0.0004, 0.3947], ["In", 0.5002, 0.7497, 0.3953], ["In", 0.7388, 0.4896, 0.3963], ["Sb", 0.125, 0.125, 0.345], ["Sb", 0.375, 0.375, 0.345], ["Sb", 0.125, 0.625, 0.345], ["Sb", 0.375, 0.875, 0.345], ["Sb", 0.625, 0.125, 0.345], ["Sb", 0.875, 0.375, 0.345], ["Sb", 0.625, 0.625, 0.345], ["Sb", 0.875, 0.875, 0.345], ["In", 0.0, 0.0, 0.2957], ["In", 0.25, 0.25, 0.2957], ["In", 0.0, 0.5, 0.2957], ["In", 0.25, 0.75, 0.2957], ["In", 0.5, 0.0, 0.2957], ["In", 0.75, 0.25, 0.2957], ["In", 0.5, 0.5, 0.2957], ["In", 0.75, 0.75, 0.2957], ["Sb", 0.125, 0.375, 0.2464], ["Sb", 0.375, 0.125, 0.2464], ["Sb", 0.125, 0.875, 0.2464], ["Sb", 0.375, 0.625, 0.2464], ["Sb", 0.625, 0.375, 0.2464], ["Sb", 0.875, 0.125, 0.2464], ["Sb", 0.625, 0.875, 0.2464], ["Sb", 0.875, 0.625, 0.2464], ["In", 0.0, 0.25, 0.1971], ["In", 0.25, 0.0, 0.1971], ["In", 0.0, 0.75, 0.1971], ["In", 0.25, 0.5, 0.1971], ["In", 0.5, 0.25, 0.1971], ["In", 0.75, 0.0, 0.1971], ["In", 0.5, 0.75, 0.1971], ["In", 0.75, 0.5, 0.1971], ["Sb", 0.125, 0.125, 0.1478], ["Sb", 0.375, 0.375, 0.1478], ["Sb", 0.125, 0.625, 0.1478], ["Sb", 0.375, 0.875, 0.1478], ["Sb", 0.625, 0.125, 0.1478], ["Sb", 0.875, 0.375, 0.1478], ["Sb", 0.625, 0.625, 0.1478], ["Sb", 0.875, 0.875, 0.1478], ["In", 0.9948, 0.0053, 0.097], ["In", 0.2478, 0.2483, 0.0988], ["In", 0.9895, 0.5075, 0.0967], ["In", 0.2548, 0.7448, 0.0999], ["In", 0.5091, 0.9943, 0.0969], ["In", 0.7457, 0.2547, 0.0973], ["In", 0.502, 0.5045, 0.0971], ["In", 0.7482, 0.7495, 0.0972], ["Sb", 0.0986, 0.3568, 0.0518], ["Sb", 0.3991, 0.15, 0.0513], ["Sb", 0.1443, 0.8873, 0.0533], ["Sb", 0.3676, 0.6183, 0.0468], ["Sb", 0.646, 0.4045, 0.0467], ["Sb", 0.8588, 0.123, 0.0454], ["Sb", 0.603, 0.8461, 0.0458], ["Sb", 0.8903, 0.6522, 0.045], ["In", 0.9447, 0.281, 0.9963], ["In", 0.294, 0.0045, 0.0089], ["In", 0.0963, 0.7272, 0.0018], ["In", 0.2397, 0.4666, 0.0074], ["In", 0.4949, 0.3053, 0.0023], ["In", 0.7346, 0.9758, 0.0039], ["In", 0.412, 0.7752, 0.9883], ["In", 0.7404, 0.5639, 0.992], ["Zr", 0.0365, 0.7483, 0.738], ["O", 0.4812, 0.1914, 0.857], ["O", 0.6235, 0.7326, 0.5922], ["O", 0.2351, 0.2075, 0.5553], ["O", 0.9879, 0.4952, 0.8128], ["O", 0.8528, 0.7972, 0.8966], ["O", 0.6121, 0.0675, 0.8877], ["O", 0.8002, 0.4985, 0.6866], ["O", 0.477, 0.3552, 0.764], ["O", 0.2502, 0.7328, 0.9749], ["O", 0.0611, 0.6699, 0.598], ["O", 0.8717, 0.0698, 0.7858], ["O", 0.6974, 0.3566, 0.9006], ["O", 0.0302, 0.0802, 0.7245], ["O", 0.493, 0.9943, 0.8143], ["O", 0.0388, 0.279, 0.7884], ["O", 0.2057, 0.624, 0.6492], ["O", 0.1212, 0.5697, 0.9912], ["Zr", 0.3245, 0.1086, 0.6994], ["Al", 0.895, 0.6808, 0.9168], ["O", 0.0277, 0.9092, 0.9149], ["Zr", 0.332, 0.699, 0.7908], ["O", 0.2025, 0.6133, 0.8072], ["Al", 0.109, 0.1188, 0.8556], ["Al", 0.9503, 0.1254, 0.5949], ["O", 0.7447, 0.9107, 0.5735], ["O", 0.5573, 0.3603, 0.8367], ["O", 0.4649, 0.659, 0.6399], ["O", 0.8587, 0.0653, 0.5645], ["O", 0.0051, 0.2419, 0.5778], ["O", 0.5103, 0.9267, 0.7431], ["O", 0.8483, 0.7489, 0.6148], ["O", 0.5259, 0.0012, 0.5614], ["Al", 0.2422, 0.8487, 0.7274], ["O", 0.1857, 0.8107, 0.5412], ["O", 0.8328, 0.351, 0.6168], ["Zr", 0.132, 0.9425, 0.5751], ["Al", 0.4889, 0.7093, 0.592], ["O", 0.1227, 0.886, 0.7511], ["O", 0.7068, 0.3231, 0.6727], ["Zr", 0.6904, 0.3896, 0.806], ["Al", 0.1138, 0.7249, 0.6425], ["Zr", 0.9481, 0.3855, 0.5779], ["O", 0.7009, 0.9683, 0.7349], ["Zr", 0.6733, 0.5898, 0.5662], ["O", 0.6625, 0.5503, 0.5113], ["O", 0.8097, 0.5788, 0.9296], ["Zr", 0.1742, 0.525, 0.7502], ["O", 0.8597, 0.684, 0.7306], ["O", 0.3351, 0.2388, 0.8145], ["Al", 0.0636, 0.5713, 0.944], ["O", 0.8208, 0.9677, 0.9511], ["Zr", 0.9627, 0.1816, 0.693], ["Zr", 0.1036, 0.3531, 0.9069], ["Zr", 0.5738, 0.9807, 0.6923], ["O", 0.4133, 0.2528, 0.6913], ["O", 0.3675, 0.7465, 0.8428], ["O", 0.6919, 0.041, 0.8144], ["Zr", 0.3178, 0.8979, 0.6452], ["Zr", 0.8919, 0.5774, 0.7761], ["O", 0.2173, 0.3663, 0.6191], ["Zr", 0.1636, 0.507, 0.6029], ["Al", 0.8284, 0.9902, 0.8256], ["O", 0.6564, 0.7667, 0.7604], ["O", 0.3661, 0.3252, 0.8971], ["O", 0.4201, 0.9344, 0.9788], ["O", 0.5841, 0.8026, 0.8336], ["O", 0.7945, 0.2592, 0.8088], ["O", 0.8374, 0.4325, 0.766], ["Zr", 0.6176, 0.9025, 0.792], ["O", 0.0272, 0.6596, 0.5232], ["Al", 0.7955, 0.3807, 0.7161], ["O", 0.2257, 0.5958, 0.5615], ["O", 0.9933, 0.4669, 0.9257], ["O", 0.2609, 0.8044, 0.9027], ["O", 0.7935, 0.6625, 0.8117], ["O", 0.3307, 0.8526, 0.7693], ["Zr", 0.0227, 0.9946, 0.7736], ["O", 0.1932, 0.7144, 0.7359], ["O", 0.1697, 0.2375, 0.8701], ["O", 0.4311, 0.0112, 0.668], ["O", 0.3461, 0.4685, 0.6714], ["O", 0.6093, 0.143, 0.6989], ["Zr", 0.7135, 0.8303, 0.6265], ["O", 0.5897, 0.2575, 0.9515], ["O", 0.0107, 0.2447, 0.9416], ["Al", 0.5709, 0.0926, 0.8367], ["O", 0.8134, 0.1675, 0.7144], ["O", 0.9892, 0.1126, 0.8755], ["O", 0.0844, 0.444, 0.5561], ["O", 0.0134, 0.725, 0.6774], ["O", 0.2496, 0.9651, 0.6938], ["Al", 0.4732, 0.2681, 0.8072], ["O", 0.3492, 0.5731, 0.9242], ["O", 0.4526, 0.7461, 0.926], ["Al", 0.1356, 0.6903, 0.5521], ["Al", 0.8956, 0.9221, 0.9112], ["O", 0.5539, 0.447, 0.7014], ["Zr", 0.7299, 0.1667, 0.661], ["Zr", 0.5348, 0.3187, 0.8956], ["O", 0.9344, 0.8706, 0.7475], ["O", 0.6868, 0.6684, 0.6635], ["O", 0.1203, 0.0301, 0.5199], ["O", 0.6065, 0.6096, 0.9663], ["Al", 0.7589, 0.4509, 0.6394], ["Zr", 0.9286, 0.348, 0.8137], ["Zr", 0.8925, 0.775, 0.8347], ["Zr", 0.3252, 0.1851, 0.8767], ["Zr", 0.1955, 0.2506, 0.7829], ["O", 0.1472, 0.621, 0.9061], ["O", 0.788, 0.6929, 0.5411], ["O", 0.395, 0.1349, 0.9275], ["O", 0.8974, 0.5055, 0.5442], ["Al", 0.0333, 0.3872, 0.6752], ["O", 0.2149, 0.0494, 0.876], ["O", 0.8183, 0.5634, 0.613], ["O", 0.2059, 0.4009, 0.7788], ["Zr", 0.0892, 0.5815, 0.8475], ["O", 0.9307, 0.3188, 0.8763], ["Zr", 0.7381, 0.1518, 0.7698], ["Zr", 0.6733, 0.0539, 0.5732], ["O", 0.2944, 0.9766, 0.5895], ["O", 0.1712, 0.8427, 0.6272], ["Zr", 0.4921, 0.516, 0.7498], ["O", 0.9571, 0.9183, 0.8277], ["Al", 0.729, 0.0463, 0.9171], ["O", 0.8851, 0.1367, 0.6421], ["Al", 0.392, 0.8159, 0.886], ["Al", 0.8716, 0.9322, 0.5554], ["Al", 0.7221, 0.2757, 0.942], ["O", 0.5086, 0.6094, 0.5568], ["O", 0.4904, 0.6446, 0.713], ["O", 0.4735, 0.6314, 0.7931], ["O", 0.0759, 0.0731, 0.6044], ["O", 0.6772, 0.0139, 0.6391], ["O", 0.4303, 0.9397, 0.8909], ["O", 0.6685, 0.4405, 0.5963], ["O", 0.376, 0.3966, 0.9823], ["O", 0.1975, 0.0015, 0.9622], ["O", 0.6374, 0.0323, 0.9595], ["O", 0.4185, 0.8234, 0.5951], ["O", 0.3239, 0.7846, 0.6854], ["O", 0.1474, 0.429, 0.6991], ["O", 0.2306, 0.2316, 0.7256], ["O", 0.4943, 0.4487, 0.9201], ["O", 0.0174, 0.4566, 0.6297], ["Zr", 0.2736, 0.3352, 0.6768], ["Al", 0.2594, 0.6773, 0.9261], ["Al", 0.4067, 0.9326, 0.5644], ["O", 0.2598, 0.1823, 0.6489], ["Al", 0.7287, 0.32, 0.5835], ["O", 0.03, 0.5798, 0.7414], ["O", 0.9559, 0.647, 0.8714], ["Al", 0.35, 0.434, 0.9308], ["O", 0.0683, 0.2608, 0.6602], ["Zr", 0.4926, 0.0223, 0.9322], ["Zr", 0.5522, 0.3029, 0.7119], ["O", 0.7959, 0.1714, 0.9233], ["O", 0.7801, 0.8703, 0.8055], ["O", 0.3908, 0.9092, 0.5129], ["O", 0.8199, 0.3554, 0.9617], ["O", 0.8766, 0.8958, 0.5043], ["O", 0.9951, 0.7036, 0.7987], ["O", 0.329, 0.5666, 0.7421], ["O", 0.693, 0.3156, 0.7481], ["Zr", 0.7875, 0.8356, 0.738], ["Zr", 0.8374, 0.6615, 0.6687], ["O", 0.6575, 0.1088, 0.5171], ["O", 0.814, 0.9958, 0.8783], ["O", 0.5819, 0.8369, 0.6662], ["O", 0.6833, 0.199, 0.6002], ["O", 0.9261, 0.339, 0.7029], ["O", 0.3525, 0.0741, 0.7553], ["O", 0.6009, 0.6075, 0.869], ["O", 0.9882, 0.6826, 0.9541], ["Al", 0.4082, 0.9659, 0.7744], ["Al", 0.924, 0.1982, 0.9042], ["Zr", 0.8357, 0.4415, 0.9027], ["Zr", 0.1615, 0.2152, 0.6048], ["Zr", 0.1736, 0.9336, 0.9134], ["Al", 0.5616, 0.7023, 0.6755], ["O", 0.7982, 0.4513, 0.8433], ["O", 0.8015, 0.3085, 0.5405], ["O", 0.6326, 0.5182, 0.7805], ["O", 0.1219, 0.0977, 0.8036], ["O", 0.7968, 0.8257, 0.6784], ["Zr", 0.5213, 0.6035, 0.9187], ["O", 0.1281, 0.4431, 0.8617], ["Zr", 0.3473, 0.6197, 0.6798], ["O", 0.2099, 0.4141, 0.9416], ["Zr", 0.9109, 0.6496, 0.5717], ["Zr", 0.6238, 0.6663, 0.8137], ["O", 0.9905, 0.8914, 0.5725], ["O", 0.581, 0.1852, 0.7926]]}, "definitions": "The barrier for holes is the channel's valence edge less the insulator's, and that for electrons is the insulator's conduction edge less the channel's. By our own rule, the glass's valence edge passes over one filled level for every 20 anions, which in oxides usually puts it 0.2 to 0.7 eV under the highest, and with nitrogen can put it further. Its conduction edge passes over up to as many empty levels that are spread over fewer than ten atoms.", "notes_on_the_results": {"caveats": ["The channel has next to no gap in this calculation, and any that the real one has would lower the barrier for electrons."]}, "run_times": ["r²SCAN and HSE06 on the channel's crystal in our DFT code (8 atoms): 59 s on 16 vCPUs (AMD EPYC).", "melt, quench and vibrations of the glass with PET-MAD, 6 runs (112 atoms): 2,454 to 3,212 s each on 4 vCPUs (AMD EPYC).", "r²SCAN relaxation of the glass in our DFT code, 6 runs (112 atoms): 98 to 473 s each on 16 vCPUs (AMD EPYC, Intel Xeon).", "levels of the glass in our DFT code, once with HSE06 and twice with dielectric-dependent PBE0, 6 runs (112 atoms): 279 to 484 s each on 16 vCPUs (AMD EPYC, Intel Xeon).", "melt and quench of the insulator on the channel with PET-MAD, 10 runs (282 atoms): 693 to 4,387 s each on 16 vCPUs (AMD EPYC, Intel Xeon).", "r²SCAN relaxation of the stack in our DFT code, 10 runs (282 atoms): 493 to 1,653 s each on 16 vCPUs (AMD EPYC, Intel Xeon)."]}